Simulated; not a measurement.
{"formula": "AlP", "space_group": "F-43m", "property": "surface energy and band edges", "of": {"face": "(3 3 1)", "terminations": ["P, with Al at 0.31 Å beneath it as cut", "Al, with P at 0.31 Å beneath it as cut"]}, "method": {"name": "r²SCAN on a slab", "program": "dft"}, "notes": ["The cut breaks 9.2 Al–P (2.37 Å) bonds per nm², for the two new faces together.", "The slab's two sides differ, so its energy and stress are their means, and any pair of numbers is in the order of the terminations.", "The slab is bare and stoichiometric. A learned potential (PET-OMat) chose its cut.", "The remaining notes are on the crystal's structure and ground state.", "The gap in r²SCAN is typically 20 to 30% too narrow, by our tests."], "caution": "Some of these results are doubtful; see the notes after them.", "structure": {"cell": {"a": 5.479}, "sites": [["Al", "4a", 0, 0, 0], ["P", "4c", 0.25, 0.25, 0.25]], "relaxed_in": "r²SCAN", "starting_structure": "a measured one from the Crystallography Open Database", "slab": {"atoms": 32, "thickness_A": 20.1, "surface_cell": {"a": 3.87, "b": 8.66, "gamma": 77.1}}}, "values": {"mean_surface_energy_J_per_m2": null, "ionisation_energy_eV": null, "electron_affinity_eV": null}, "ground_state": {"method": "r²SCAN", "program": "dft", "energy_above_hull_meV_per_atom": 0, "magnetic_order": "none"}, "notes_on_the_results": {"notes": ["As cut, the slab has an electric field inside, from a polar cut or from charge that passes between its sides, and it wasn't relaxed. Another termination of this face needn't have one. Such a field tilts a slab's levels, and makes its energy depend on its thickness. So its figures are unreliable, and none is given as a value."], "on_the_method": {"known_error": "None applies, since it gives no value."}}, "run_times": {"this_property": ["The learned potential PET-OMat, first guess at the structure, which DFT may not use (2 atoms): 9 s on 4 vCPUs (Intel Xeon).", "The learned potential PET-OMat, screening and relaxations of candidate slabs, 4 runs (at most 128 atoms): from 25 s (1 face) to 69 s (7 faces) on 16 vCPUs, summing to 3.1 min.", "r²SCAN relaxation in a fixed cell, 2 runs (cell with vacuum): 16 s (16 atoms, 15 k-points, 3 steps) and 31 s (24 atoms, 9 k-points, 4 steps) on 4 vCPUs (AMD EPYC).", "r²SCAN relaxation in a fixed cell, 2 runs (cell with vacuum): 15 s (32 atoms, 9 k-points, 2 steps) and 23 s (22 atoms, 15 k-points, 4 steps) on 16 vCPUs (Intel Xeon).", "r²SCAN single point, 11 runs: from 2 s (2 atoms, 312 k-points) to 52 s (32 atoms, 16 k-points, cell with vacuum) on 4 vCPUs, summing to 3.2 min.", "r²SCAN single point, 9 runs: from 8 s (2 atoms, 5,096 k-points) to 5.1 min (64 atoms, 49 k-points, cell with vacuum) on 16 vCPUs, summing to 14 min.", "r²SCAN single point with band energies, 2 runs (cell with vacuum): 30 s (22 atoms, 24 k-points, bands at 33 k-points) and 38 s (32 atoms, 16 k-points, bands at 17 k-points) on 16 vCPUs (AMD EPYC).", "r²SCAN single point with band energies (2 atoms, 6×6×6 k-mesh, bands at 1 k-point): 1 s on 4 vCPUs (AMD EPYC).", "HSE06 single point with band energies (2 atoms, 6×6×6 k-mesh, bands at 2 k-points): 7 s on 16 vCPUs (AMD EPYC).", "HSE06 single point, 2 runs (cell with vacuum): 50 s (16 atoms, 12 k-points) and 93 s (24 atoms, 9 k-points) on 16 vCPUs.", "Together these used 6.0 vCPU-hours.", "These runs were for 5 cuts of its faces together."]}}